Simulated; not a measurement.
{"formula": "WMoTe2S2", "space_group": "P-6m2", "property": "lattice thermal conductivity", "of": {"temperature_K": 300}, "method": {"name": "the phonons' Boltzmann equation with three-phonon, four-phonon and isotope scattering but none by electrons, and wave-like tunnelling between branches, on forces from r²SCAN+rVV10", "program": "The DFT code, phono3py 4.13 and FourPhonon 1.3, with our own scripts for the force constants", "known_error": "In our test of r²SCAN+rVV10 near 300 K on 14 crystals of layers or chains, and none of molecules, it was typically a factor of 1.4 from the measured value, and mostly too high. None of those was a metal or a magnet, or held hydrogen."}, "notes": ["The conductivity is a mean over directions, for the perfect lattice as it is at 0 K, whether or not that survives to this temperature.", "The force constants were fitted to the forces in 124 randomly displaced supercells, without the long-range forces of Born charges, which need a gap.", "Across weak bonds the value is the least sure: in three layered crystals, other random supercells moved it by 11 to 24%, and the ratio of the best direction to the worst by up to 37%.", "The strongest bonds set the cubic forces' share, which says little of a loosely held atom.", "The carriers' medians are weighted by the heat that each mode carries, and that of the free path needn't be the product of the other two. These medians follow whichever modes still carry the heat, so more scattering can raise them.", "The carriers' speed along a direction is only its part that way, and the figures that name no direction are of the mean.", "Branches are counted from the lowest at each wavevector.", "The phonons' mesh has 2,205 wavevectors, and a listed mode's share of the heat is that of all its equivalent wavevectors together. The modes nearest Γ also stand for the longer waves that the mesh misses, so their shares, and those of the lowest frequencies, depend on the mesh.", "The grains' walls are taken to scatter every phonon. The values by axis within one grain include tunnelling.", "The crystal is taken as perfectly ordered, and any mixing of its elements on one kind of site, as in a solid solution, would usually lower the conductivity, and greatly if their masses differ widely.", "The heat capacity and the diffusivity too are the vibrations' alone.", "The supercells' electrons are smeared by 0.2 eV, which weakens any anomaly that comes from the Fermi surface.", "Wavevectors q are in the reciprocal axes of the conventional cell.", "The values leave out spin–orbit coupling."], "caution": "The crystal's structure or ground state is in some doubt; see the notes after the results.", "structure": {"cell": {"a": 3.334, "c": 13.416}, "sites": [["W", "1a", 0, 0, 0], ["Mo", "1d", "1/3", "2/3", 0.5], ["Te", "2g", 0, 0, 0.3601], ["S", "2h", "1/3", "2/3", 0.1126]], "relaxed_in": "r²SCAN+rVV10", "starting_structure": "a calculated one from the Alexandria database"}, "values": {"conductivity_W_per_m_K": 38, "conductivity_by_axis_W_per_m_K": {"a": 56, "b": 56, "c": 1.4}, "isotopically_pure_conductivity_W_per_m_K": 45, "conductivity_in_100_nm_grains_W_per_m_K": 15, "conductivity_by_axis_within_one_100_nm_grain_W_per_m_K": {"a": 22, "b": 22, "c": 0.37}, "frequency_below_which_heat_is_carried_in_100_nm_grains_cm-1": {"50%": 90, "90%": 134}, "percent_of_heat_by_the_lowest_three_branches_in_100_nm_grains": 39, "lattice_thermal_diffusivity_mm2_per_s": 22, "isochoric_heat_capacity_MJ_per_m3_K": 1.74, "heat_carriers": {"median_free_path_nm": 180, "median_speed_km_per_s": 2.5, "median_lifetime_ps": 50, "percent_of_heat_capacity_that_carries_half_the_heat": 4.9}, "heat_carriers_along_the_best_direction": {"median_speed_km_per_s": 2.1, "median_lifetime_ps": 50, "percent_of_heat_capacity_that_carries_half_the_heat": 3.0}, "heat_carriers_along_the_worst_direction": {"median_speed_km_per_s": 1.4, "median_lifetime_ps": 110, "percent_of_heat_capacity_that_carries_half_the_heat": 0.06}, "frequency_below_which_heat_is_carried_cm-1": {"50%": 83, "90%": 126}, "percent_of_heat_by_frequency_cm-1": {"0 to 40": 15, "40 to 60": 18, "60 to 80": 17, "80 to 100": 17, "100 to 120": 19, "120 to 140": 11, "over 140": 4}, "percent_of_heat_by_branch": {"1": 9, "2": 11, "3": 14, "4": 20, "5": 17, "6": 24, "7 to 18": 4}, "modes_that_carry_the_most_heat": [{"branch": 3, "at": "q = (1/21, 0, 1/5)", "equivalent_wavevectors": 12, "frequency_cm-1": 27, "speed_km_per_s": 4.4, "lifetime_ps": 110, "percent_of_heat": 1.6}, {"branch": 6, "at": "q = (1/7, 1/21, 2/5)", "equivalent_wavevectors": 24, "frequency_cm-1": 92, "speed_km_per_s": 3.6, "lifetime_ps": 68, "percent_of_heat": 1.3}, {"branch": 6, "at": "q = (1/7, 1/21, 1/5)", "equivalent_wavevectors": 24, "frequency_cm-1": 92, "speed_km_per_s": 3.6, "lifetime_ps": 65, "percent_of_heat": 1.2}, {"branch": 3, "at": "q = (1/21, 0, 0)", "equivalent_wavevectors": 6, "frequency_cm-1": 26, "speed_km_per_s": 4.7, "lifetime_ps": 130, "percent_of_heat": 1.2}, {"branch": 6, "at": "q = (2/21, 1/21, 2/5)", "equivalent_wavevectors": 24, "frequency_cm-1": 71, "speed_km_per_s": 4.1, "lifetime_ps": 43, "percent_of_heat": 1.1}, {"branch": 6, "at": "q = (2/21, 1/21, 1/5)", "equivalent_wavevectors": 24, "frequency_cm-1": 71, "speed_km_per_s": 4.1, "lifetime_ps": 43, "percent_of_heat": 1.1}, {"branch": 6, "at": "q = (1/7, 2/21, 1/5)", "equivalent_wavevectors": 24, "frequency_cm-1": 105, "speed_km_per_s": 3.1, "lifetime_ps": 52, "percent_of_heat": 0.8}, {"branch": 6, "at": "q = (1/7, 2/21, 2/5)", "equivalent_wavevectors": 24, "frequency_cm-1": 105, "speed_km_per_s": 3.1, "lifetime_ps": 51, "percent_of_heat": 0.8}], "heat_capacity_weighted_anharmonic_linewidth_percent_of_frequency": 0.35, "cubic_forces_at_classical_thermal_displacements_percent_of_harmonic": 13, "four_phonon_percent_of_heat_carrying_phonons_scattering": 5, "tunnelling_percent_of_conductivity": 0}, "ground_state": {"method": "r²SCAN+rVV10", "program": "dft", "energy_above_hull_meV_per_atom": 90, "magnetic_order": "none"}, "notes_on_the_results": {"notes": ["In r²SCAN+rVV10 the crystal has no gap, or one of under 0.1 eV. Heat that electrons carry, which is most of a good metal's, is left out, and so is their scattering of phonons. In our test, InAs, InSb and black phosphorus, whose calculated gaps are under 0.1 eV, came within 13% of their measured conductivities. Cu, TiC and θ-TaN came within 15% of the lattice's part in published calculations that have that scattering, but W was 4 times as high. Al was about 2 to 3.5 times as high as published even without it. TiN, HfN, TaC and NbC, which were checked for their high values, were 4 to 9 times as high as published lattice parts.", "The conductivity would be 9% higher without four-phonon scattering, and 26% lower in the relaxation-time approximation.", "Our own correction for the longest sound waves, which phono3py's mesh samples poorly, gives 2% of the conductivity.", "By the fitted force constants, the lowest optical mode at Γ is 24 cm⁻¹, moving the atoms mostly perpendicular to c, with 44% of its kinetic energy on W, 30% on Te, 15% on S and 11% on Mo; and the lowest mode of the waves that double the cell, at A, is 15 cm⁻¹, moving the atoms mostly perpendicular to c, with 73% of its kinetic energy on Te and 27% on Mo. Under 40 cm⁻¹ the fit can be off by tens of cm⁻¹, and can hide a weak instability. A mode can be low because its atoms are heavy, so these shares needn't show which atom is held most loosely.", "A separate calculation of its harmonic spectrum, by frozen waves, found no imaginary mode at its own wavevectors.", "The remaining notes are on the crystal's structure and ground state.", "The ground state's bands, in r²SCAN+rVV10, touch or overlap only slightly, and that functional can close a real gap."]}, "run_times": {"this_property": ["Drawing of randomly displaced supercells: 1 s on 4 vCPUs (AMD EPYC).", "r²SCAN+rVV10 single point, 128 runs: from 7 s (18 atoms, 50 k-points) to 1.9 min (30 atoms, 72 k-points) on 16 vCPUs, summing to 48 min.", "phono3py and FourPhonon, phonon Boltzmann transport with three-phonon scattering and randomly sampled four-phonon processes, after a fit of force constants to given forces (6 atoms, 2,205 three-phonon q-points): 4.1 min on 16 vCPUs (AMD EPYC).", "Together these used 14 vCPU-hours."]}}